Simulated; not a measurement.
{"formula": "C3H7MnNO6", "space_group": "Pna2_1", "property": "magnetic ordering temperature, exchange couplings and magnons", "method": {"name": "r²SCAN+U+rVV10 (U = 1.7 eV on Mn) fit to collinear orders' energies, with a classical Monte Carlo", "program": "The DFT code and UppASD 6.0.2", "known_error": "On oxides and fluorides with a U it was mostly too low, and came within a quarter of the measured ordering temperature for 7 of 9 in our first test but only 1 of 11 in a second, where it gave 0.1 to 2 times the measured one, and it was far too high for a ferromagnetic iodide."}, "notes": ["These values belong to the calculated collinear order, which may well not be the real one, and another order would have others.", "The couplings are from the energies of collinear orders, with the relaxed crystal held. 14 runs were made, in cells of up to 144 atoms. The k-meshes have 8 to 16 points.", "The magnons are from linear spin-wave theory without anisotropy.", "The Curie–Weiss temperature is much rougher than an ordering temperature, and can have the wrong sign where couplings compete.", "A coupling's neighbours are the number of such pairs that an atom of its first site has, on average.", "With the same couplings, quantum spins S would have mean-field and Curie–Weiss temperatures (S + 1)/S times as large as these classical ones.", "With a U the couplings and magnons may still be too strong. Classical spins order too low, which can hide that in the temperature.", "The remaining notes are on the crystal's structure and ground state.", "In our tests on oxides of divalent Mn or Ni, the gap in r²SCAN with a U was mostly too narrow, by up to 1.8 eV.", "r²SCAN+U+rVV10 can choose the wrong magnetic order, or give one to a crystal that really has none."], "caution": "The crystal's structure or ground state is in some doubt; see the notes after the results.", "structure": {"cell": {"a": 6.795, "b": 9.337, "c": 10.548}, "sites": [["N", "4a", 0.1566, 0.1316, -0.0017], ["H", "4a", 0.0135, 0.1024, 0.0207], ["H", "4a", 0.0617, 0.2342, 0.3688], ["H", "4a", 0.1407, 0.7668, 0.0652], ["H", "4a", 0.163, 0.1691, 0.9069], ["H", "4a", 0.2077, 0.2064, 0.0611], ["H", "4a", 0.1962, 0.9759, 0.344], ["H", "4a", 0.2463, 0.0433, 0.0061], ["Mn", "4a", 0.1054, 0.4963, 0.2091], ["C", "4a", 0.0506, 0.7908, 0.796], ["C", "4a", 0.196, 0.4658, 0.9219], ["C", "4a", 0.2475, 0.2887, 0.6391], ["O", "4a", 0.0175, 0.462, 0.8956], ["O", "4a", 0.0665, 0.7045, 0.7046], ["O", "4a", 0.1505, 0.9018, 0.813], ["O", "4a", 0.1498, 0.4017, 0.6255], ["O", "4a", 0.2306, 0.1989, 0.7271], ["O", "4a", 0.2339, 0.9573, 0.533]], "relaxed_in": "r²SCAN+U+rVV10 (U = 1.7 eV on Mn)", "starting_structure": "a measured one from the Crystallography Open Database"}, "values": {"neel_temperature_K": 1.1, "mean_field_temperature_K": 1.8, "curie_weiss_temperature_K": -2.0, "model_keeps_the_order": true, "magnon_bandwidth_meV": 0.19, "fastest_magnon_speed_km_per_s": 0.12, "slowest_magnon_speed_km_per_s": 0.05, "mean_spins_with_what_they_induce_μB": {"Mn": 5.0}, "chief_couplings": [{"pair": "Mn–Mn", "distance_Å": 5.47, "neighbours": 2, "spins": "opposed", "J_meV": -0.03}, {"pair": "Mn–Mn", "distance_Å": 5.72, "neighbours": 2, "spins": "opposed", "J_meV": -0.06}, {"pair": "Mn–Mn", "distance_Å": 5.83, "neighbours": 2, "spins": "opposed", "J_meV": -0.16}, {"pair": "Mn–Mn", "distance_Å": 6.8, "neighbours": 2, "spins": "parallel", "J_meV": 0.0}, {"pair": "Mn–Mn", "distance_Å": 7.31, "neighbours": 2, "spins": "parallel", "J_meV": -0.01}, {"pair": "Mn–Mn", "distance_Å": 7.31, "neighbours": 2, "spins": "parallel", "J_meV": 0.0}, {"pair": "Mn–Mn", "distance_Å": 7.52, "neighbours": 2, "spins": "opposed", "J_meV": 0.0}]}, "ground_state": {"method": "r²SCAN+U+rVV10", "program": "dft", "energy_above_hull_meV_per_atom": 102, "magnetic_order": "antiferromagnetic", "kind_of_order_is_decided_in_this_method": false}, "notes_on_the_results": {"notes": ["They are fitted to E = −Σ J e·e over pairs of unit vectors, so a positive J favours parallel spins. There are 7 couplings, out to 7.5 Å, which take in those of longer bonds. The fit misses the energies by 0.00 meV per spin, where those energies span 0.50 meV per spin.", "All of one atom's couplings add up to: Mn +0.48 meV. In such a sum each counts as positive where it favours this order. In the model, parallel spins lie 0.50 meV per spin above this order, with the structure held.", "In the model this order is stable against every small turn, so no spiral, canting or other order lies lower.", "The remaining notes are on the crystal's structure and ground state.", "The magnetic order is undecided, since the lowest states are too close to rank with confidence.", "The gap depends on the order: in r²SCAN+U+rVV10 and on the same k-points, another state, with a net moment of 2.5 μB per formula unit, has a gap that is 0.11 eV narrower."]}, "run_times": {"this_property": ["r²SCAN+U+rVV10 single point, 14 runs (spin-polarised): from 21 s (72 atoms, 16 k-points) to 34 s (144 atoms, 8 k-points) on 16 vCPUs (AMD EPYC), summing to 6.8 min.", "UppASD, classical Heisenberg Monte Carlo temperature scan with the model's ground state and spin waves (4 spins and 28 couplings per cell, supercells of some thousands of spins): 29 s on 16 vCPUs (AMD EPYC).", "Together these used 1.9 vCPU-hours."]}}